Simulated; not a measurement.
{"formula": "Sr2ScAlO5", "space_group": "Cmc2_1", "property": "orbital make-up of the electronic states", "method": {"name": "r²SCAN, with Löwdin's projections of the states", "program": "our DFT code", "known_error": "In our tests on 61 crystals, our DFT code and VASP agreed within 0.05 eV on a centre and 1 point on a share nine times in ten, but another choice of orbitals often changes a share by 10 to 60% of itself, and typically moves a centre by 0.1 eV, or by 0.3 for an early metal's d and 0.7 for a metal's p."}, "notes": ["Our DFT code projects the states on free atoms' orbitals, made orthogonal by Löwdin's method, and our own script averages over energy, so counts and shares are approximate.", "A shell's centre is the mean energy of the middle 80% of its filled states, over all its element's atoms, and its marks are the means around their 10% and 90% points. Its count includes its share of the bonds, so a formally empty shell has one too.", "What a shell has below the lowest energy that is counted, as in the 2s bands of N, O and F, is left out, so its count can be short.", "Energies are from the valence-band top, and states are counted down to −12 eV. A shell may have gaps between its marks, so its centre is a mean and needn't be a level. Weight in a distant band can pull a mark far out, and the centre too.", "The shares of the highest filled and the lowest empty state are means over any states that are degenerate with them. Those within 0.3 eV can differ, since a flatter band nearby can outweigh that state.", "The rest of the states lies in shells that aren't named, such as most elements' outer s, or in no orbital, as between the atoms. Most metals' empty p shells aren't projected on, so their neighbours' counts and shares take in part of that weight.", "The empty d shell of Sr is projected on for the shares, and not for the counts.", "The d shells of Sr and Sc are wide enough to take in part of the neighbours' states, so their weight in the filled states can be too high.", "The remaining notes are on the crystal's structure and ground state.", "The gap in r²SCAN is typically 20 to 30% too narrow, by our tests."], "structure": {"cell": {"a": 3.256, "b": 14.034, "c": 10.625}, "sites": [["Sr", "4a", 0, 0.1043, 0], ["Sr", "4a", 0, 0.138, 0.3547], ["Sc", "4a", 0, 0.2118, 0.6444], ["Al", "4a", 0, 0.4481, 0.2375], ["O", "4a", 0, 0.0438, 0.6618], ["O", "4a", 0, 0.288, 0.0178], ["O", "4a", 0, 0.3224, 0.2747], ["O", "4a", 0, 0.3506, 0.67], ["O", "4a", 0, 0.497, 0.8839]], "relaxed_in": "r²SCAN", "starting_structure": "a calculated one from the Alexandria database"}, "values": {"filled_shells": {"Sc 3d": {"electrons_per_atom": 1.3, "centre_eV": -1.76, "lower_mark_eV": -3.3, "upper_mark_eV": -0.7}, "Al 3p": {"electrons_per_atom": 0.7, "centre_eV": -3.07, "lower_mark_eV": -4.2, "upper_mark_eV": -1.6}, "O 2p": {"electrons_per_atom": 5.2, "centre_eV": -1.52, "lower_mark_eV": -3.4, "upper_mark_eV": -0.4}}, "shares_within_0.3_eV_of_the_valence_band_top_percent": {"O 2p": 93, "Sr 4d": 3, "Sc 3d": 1, "the rest": 2}, "shares_within_0.3_eV_of_the_conduction_band_bottom_percent": {"Sc 3d": 50, "Sr 4d": 39, "O 2p": 6, "the rest": 5}, "shares_of_the_highest_filled_state_percent": {"O 2p": 97, "Sr 4d": 1, "the rest": 2}, "shares_of_the_lowest_empty_state_percent": {"Sr 4d": 46, "Sc 3d": 45, "O 2p": 4, "the rest": 5}}, "ground_state": {"method": "r²SCAN", "program": "our DFT code", "energy_above_hull_meV_per_atom": 78, "magnetic_order": "none"}, "notes_on_the_results": {"notes": ["The remaining notes are on the crystal's structure and ground state.", "The crystal lies 78 meV per atom above another structure of this formula, one built by analogy with a form of Sr₂ScGaO₅, in space group Ima2."]}, "run_times": {"this_property": ["Our DFT code, r²SCAN single point with density of states, 2 runs (18 atoms, 192 k-points, 1,944-point k-mesh for the density of states): 1.8 min each on 16 vCPUs (Intel Xeon).", "Of these, the runs added for the analysis of the shells (methods run: r²SCAN) used 28 vCPU-minutes.", "Of these, the runs added for the analysis of the band edges (methods run: r²SCAN) used 28 vCPU-minutes.", "A calculation may also rest on runs that weren't added for it."]}}